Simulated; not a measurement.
{"formula": "TiCl2", "space_group": "P-3m1", "property": "relaxed structure and ground state", "method": {"name": "revPBE+D3", "program": "dft", "in_general": "The crystal is relaxed with density functional theory in a plane-wave PAW code, using revPBE+D3, with spin. That is revPBE, a GGA functional, with the D3(BJ) correction for dispersion forces. DFT starts from a learned potential's guess (PET-MAD or PET-OMat) where that lies near the starting structure, and from the starting structure too where the guess goes far. A few collinear magnetic orders are tried wherever a moment survives, and the relaxation keeps the starting symmetry unless such an order lowers it. All this is at 0 K, for perfectly ordered crystals, without zero-point energy, spin–orbit coupling or a Hubbard U.", "caveats": ["The ground state's runs didn't search the filling of the open d or f shell, so a state of lower energy, perhaps with a gap, may have been missed."]}, "caution": "Some of these results are doubtful; see the notes after them.", "values": {"volume_Å3_per_atom": 19.25, "density_g_per_cm3": 3.41, "formation_energy_eV_per_atom": -1.513, "band_gap_eV": 0.0, "magnetic_order": "antiferromagnetic", "net_spin_moment_μB_per_formula_unit": 0.0, "largest_atomic_spin_moment_μB": 1.04}, "structure": {"cell": {"a": 3.332, "c": 6.008}, "sites": [["Ti", "1a", 0, 0, 0], ["Cl", "2d", "1/3", "2/3", 0.2593]], "relaxed_in": "revPBE+D3", "starting_structure": "a calculated one from the Materials Project", "before_relaxation": {"space_group": "P-3m1", "cell": {"a": 3.527, "c": 6.824}, "sites": [["Ti", "1a", 0, 0, 0], ["Cl", "2d", "1/3", "2/3", 0.2195]]}}, "measured": ["Measured at an unlisted temperature: a = 3.561 Å and c = 5.875 Å (Wyckoff, Crystal Structures, volume 1, 1963; COD 9009121). The relaxed volume is 10.5% smaller. Only the cell is compared, since that entry's coordinates are uncertain."], "notes_on_the_results": {"notes": ["Relaxed TiCl₂: space group P-3m1, 3 atoms in the primitive cell, 19.25 Å³ per atom, 3.41 g/cm³", "Neighbours: Ti has 6 Cl at 2.48 Å and 6 Ti at 3.33 Å [TiCl₆ octahedron, angles 85 to 95°]. Cl has 3 Ti at 2.48 Å.", "The strongest bonds, judged by their lengths, form layers, and the shortest contact between those is Cl–Cl at 3.47 Å.", "DFT ends in this structure both from the starting structure and from a learned potential's guess.", "Formation energy: −1.513 eV per atom, from ω-Ti (space group P6/mmm; revPBE+D3 puts this form 19 meV per atom lower than hcp Ti) and Cl₂ molecules.", "Magnetism: antiferromagnetic, with no net moment. Spins are opposed in 2/3 of the Ti–Ti pairs at 3.33 Å. The spins form (110) layers 1.7 Å apart, two up and two down. The moments within atomic spheres, whose radii are about 0.4 of each atom's shortest bond and so grow with it, are Ti ±1.04 μB.", "This is the lowest state found from 16 collinear starts. On one structure close to the final one, rougher runs with fewer k-points give the states these energies in meV per Ti, by the share of Ti–Ti pairs that are opposed: this order (2/3 at 3.33 Å, 1/3 at 5.77 Å and none at 6.01 Å), −40; 2/3 at 3.33 Å, 2/3 at 5.77 Å and none at 6.01 Å, −36; 2/3 at 3.33 Å, 2/3 at 5.77 Å and all at 6.01 Å, −30; none at 3.33 Å, none at 5.77 Å and all at 6.01 Å (0.7 μB on Ti), −4.8; parallel (0.6 μB on Ti), 0. With each relaxed and with the full k-points, this state lies 17.3 meV per Ti below the state without moments.", "By our own fit to the orders' energies, the Ti–Ti pairs at 3.33 Å favour opposed spins, yet this order has 1/3 of them parallel. So a non-collinear order, which this search leaves out, is likely to be lower on the undistorted crystal, although this order's distortion can make up for that.", "This order strains the crystal by up to 1.8% and shifts atoms by up to 0.07 Å, which is averaged out in the structure above. Before that averaging, Ti has 6 Cl (4 at 2.47 and 2 at 2.50 Å).", "Band gap (revPBE+D3): none, so it is a metal. The density of states at the Fermi level, averaged over about 0.1 eV, is 0.71 per eV per atom."]}, "run_times": {"this_calculation": ["revPBE+D3 single point, 40 runs: from 3 s (3 atoms, 196 k-points, spin-polarised) to 13 s (12 atoms, 144 k-points, spin-polarised, light settings) on 4 vCPUs, summing to 3.2 min.", "revPBE+D3 relaxation, 9 runs (3 atoms): from 5 s (726 k-points, 8 steps) to 15 s (864 k-points, 7 steps) on 4 vCPUs, summing to 1.7 min.", "revPBE+D3 relaxation, 11 runs: from 6 s (6 atoms, 405 k-points, spin-polarised, 7 steps) to 40 s (3 atoms, 4,752 k-points, spin-polarised, 7 steps) on 16 vCPUs, summing to 3.1 min.", "revPBE+D3 single point with band energies (12 atoms, 1,188 k-points, bands at 288 k-points, spin-polarised): 50 s on 16 vCPUs (Intel Xeon).", "s-dftd3, D3 dispersion energies at several volumes (3 atoms): 1 s on 4 vCPUs (Intel Xeon).", "Together these used 82 vCPU-minutes."]}}